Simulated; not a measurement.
{"formula": "YFe4Ga", "space_group": "F-43m", "property": "relaxed structure and formation energy", "method": {"name": "r²SCAN", "program": "dft", "known_error": "On magnetic metals in our tests, it missed measured formation enthalpies by 0.08 eV per atom and volumes by 2% on average. Its competing phases and elements may have used any of our builds. Put on one zero, their energies agreed within 0.13 meV per atom in nine of ten, but about one magnetic run in fifty ended in another state."}, "notes": ["A learned potential took the relaxation's first steps, and DFT finished it. No distortion of lower symmetry was looked for, except any that an order of spins or orbitals brings, so the crystal may be unstable against one.", "The hull is built from a list of measured and predicted phases of these elements, in the same method. Most of those were relaxed by a learned potential and then loosely by DFT, which in a few left the potential's cell as it was.", "In our tests the cohesive energies of 22 transition metals missed by 0.4 eV per atom on average, and a compound carries its elements' errors in proportion.", "The states at the Fermi level are averaged over about 0.1 eV.", "The formation energy is relative to hcp Y (ferromagnetic in r²SCAN, unlike the real metal; the moments lower that metal by about 40 meV per Y atom), ferromagnetic bcc Fe and α-Ga.", "Our list of phases has no other structure of this formula, so none was compared.", "r²SCAN puts the magnetic metals Cr, Fe and Co too low in energy beside many of their compounds, so one that has been made can seem unstable, most of all where that element is among its competing phases. In our tests, the formation energies of CoSb, Co₂P, Zr₂Co, HfCo₂, FeGe, FeSi and Cr₃Si lay about 0.1 to 0.2 eV per atom above measured ones, but those of Pt's alloys with Cr or Fe (CrPt₃, FePt, FePt₃ and Fe₃Pt) lay about as far below.", "r²SCAN can give a metal moments that are too large, or that the real one lacks, and can choose the wrong order."], "structure": {"cell": {"a": 7.122}, "sites": [["Y", "4a", 0, 0, 0], ["Fe", "16e", 0.6247, 0.6247, 0.6247], ["Ga", "4c", 0.25, 0.25, 0.25]], "relaxed_in": "r²SCAN", "before_relaxation": {"source": "a calculated one from the Alexandria database", "space_group": "F-43m", "cell": {"a": 7.019}, "sites": [["Y", "4a", 0, 0, 0], ["Fe", "16e", 0.6238, 0.6238, 0.6238], ["Ga", "4c", 0.25, 0.25, 0.25]]}}, "values": {"formation_energy_eV_per_atom": -0.002, "energy_above_hull_meV_per_atom": 252, "cohesive_energy_eV_per_atom": 4.27, "band_gap_eV": 0.0, "states_at_fermi_level_per_eV_per_atom": 0.67, "unenhanced_sommerfeld_coefficient_mJ_per_K2_per_mol_of_atoms": 1.57, "density_g_per_cm3": 7.02, "volume_Å3_per_atom": 15.05, "magnetic_order": "ferromagnetic", "kind_of_order_is_decided_in_this_method": true, "net_moment_μB_per_formula_unit": 9.72, "dimensions_of_bonding": 3, "is_polar": false, "nearest_neighbours_Å": {"Fe–Fe": 2.51, "Fe–Ga": 2.95, "Y–Fe": 2.95}, "neighbours": {"Y": "12 Fe at 2.95 Å and 4 Ga at 3.08 Å", "Fe": "6 Fe (3 at 2.51 and 3 at 2.52 Å), 3 Ga at 2.95 Å and 3 Y at 2.95 Å [icosahedron]", "Ga": "12 Fe at 2.95 Å and 4 Y at 3.08 Å"}, "lowest_mixture_of_other_formulas": [{"formula": "Fe", "share_of_atoms": 0.667}, {"formula": "YGa", "space_group": "Cmcm", "share_of_atoms": 0.333, "formation_energy_eV_per_atom": -0.764, "structure_is_from": "the Materials Project"}], "energy_above_that_mixture_meV_per_atom": 252}, "run_times": {"relaxation_and_ground_state": ["The learned potential PET-OMat, first guess at the structure, which DFT may not use (6 atoms): 9 s on 4 vCPUs (AMD EPYC).", "r²SCAN single point, 2 runs (6 atoms, spin-polarised): 12 s (5×5×5 k-mesh) and 21 s (7×7×7 k-mesh, light settings) on 4 vCPUs (Intel Xeon).", "r²SCAN relaxation (6 atoms, 432 k-points, spin-polarised, 6 steps): 23 s on 4 vCPUs (Intel Xeon).", "r²SCAN relaxation, 4 runs (spin-polarised): from 21 s (12 atoms, 216 k-points, 5 steps) to 39 s (12 atoms, 256 k-points, 6 steps) on 16 vCPUs (Intel Xeon), summing to 1.7 min.", "r²SCAN single point, 11 runs: from 5 s (6 atoms, 7×7×7 k-mesh, light settings) to 56 s (12 atoms, 216 k-points, spin-polarised, light settings) on 4 vCPUs (Intel Xeon), summing to 4.2 min.", "r²SCAN single point (12 atoms, 512 k-points, spin-polarised): 25 s on 16 vCPUs (Intel Xeon).", "r²SCAN single point with band energies (6 atoms, 1,024 k-points, bands at 96 k-points, spin-polarised): 27 s on 4 vCPUs (Intel Xeon).", "Together these used 57 vCPU-minutes."]}}